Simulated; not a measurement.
{"formula": "LiPbInCl6", "space_group": "P-31c", "property": "electric field gradients and quadrupole couplings", "method": {"name": "r²SCAN+rVV10", "program": "dft", "known_error": "In our tests on 74 crystals, 83 quadrupole couplings of various elements lay typically 10% from the measured ones, and within 25% four times in five, though small ones can be far off."}, "notes": ["The gradients are for atoms at rest. Vzz is the tensor's principal value of largest size. A coupling is the size of eQVzz/h, for the isotope's tabulated quadrupole moment Q (Stone, IAEA, INDC(NDS)-0833, 2021).", "Spin–orbit coupling is left out, which can move the gradients at and beside Pb and In. In our tests it moved some heavy elements' by next to nothing, and Bi's in Bi₂Se₃ by over half.", "We haven't compared a gradient at Pb with measurement, so the known error doesn't cover it.", "The remaining notes are on the crystal's structure and ground state.", "Without spin–orbit coupling, the gap in r²SCAN+rVV10 of a halide of Tl or Pb is typically about 10% too narrow.", "With spin–orbit coupling a gap in r²SCAN+rVV10 is usually too narrow, so it needn't be nearer the real one than the gap without."], "structure": {"cell": {"a": 6.535, "c": 12.336}, "sites": [["Li", "2c", "1/3", "2/3", 0.25], ["Pb", "2b", 0, 0, 0], ["In", "2d", "2/3", "1/3", 0.25], ["Cl", "12i", 0.0016, 0.3643, 0.6337]], "relaxed_in": "r²SCAN+rVV10", "starting_structure": "a calculated one from the Alexandria database"}, "values": {"sites": {"Li": {"Vzz_1e21_V_per_m2": 0.0}, "Pb": {"Vzz_1e21_V_per_m2": -1.56, "asymmetry": 0.0}, "In": {"Vzz_1e21_V_per_m2": 0.37, "asymmetry": 0.0, "isotope": "115In", "quadrupole_coupling_size_MHz": 6.91, "highest_NQR_line_MHz": 1.15}, "Cl": {"Vzz_1e21_V_per_m2": 11.4, "asymmetry": 0.63, "Vzz_axis": "towards a neighbouring In", "isotope": "35Cl", "quadrupole_coupling_size_MHz": 22.6, "highest_NQR_line_MHz": 12.0}}}, "ground_state": {"method": "r²SCAN+rVV10", "program": "dft", "energy_above_hull_meV_per_atom": 20, "magnetic_order": "none"}, "notes_on_the_results": {"notes": ["By Löwdin's projections, Cl's p orbital along the axis of Vzz holds 1.68 electrons, and the two across it 1.91 each on average. These counts move charge from anions to cations, so they compare only between sites with like neighbours, and to about 0.03 electron. In our tests such counts followed large changes of a gradient, but not always those of about 10%.", "At Li, Vzz is under 0.005 in size, and is counted as zero."]}, "run_times": {"this_property": ["r²SCAN+rVV10 single point with electric field gradients (18 atoms, 108 k-points): 13 s on 16 vCPUs (Intel Xeon).", "r²SCAN+rVV10 single point (18 atoms, 108 k-points): 7 s on 16 vCPUs (AMD EPYC).", "Together these used 5.3 vCPU-minutes."]}}